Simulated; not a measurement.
{"formula": "TlLaS2", "space_group": "R-3m", "property": "relaxed structure and formation energy", "method": {"name": "r²SCAN+rVV10", "program": "our DFT code", "known_error": "On compounds with a large volume per atom in our tests, it missed measured formation enthalpies by 0.06 eV per atom and volumes by 1.7% on average. Its competing phases and elements may have used any of our builds. Put on one zero, their energies agreed within 0.13 meV per atom in nine of ten, but about one magnetic run in fifty ended in another state."}, "notes": ["A learned potential took the relaxation's first steps, and DFT finished it. No distortion of lower symmetry was looked for, except any that an order of spins or orbitals brings, so the crystal may be unstable against one.", "The values with spin–orbit coupling rest on a further run, with no atom moved. All the others leave it out. In our tests on six compounds, our DFT code and VASP differed by 0.01 eV per atom on average in the coupling's effect on the formation energy.", "The hull is built from a list of measured and predicted phases of these elements, in the same method. Most of those were relaxed by a learned potential and then loosely by DFT, which in a few left the potential's cell as it was.", "Without spin–orbit coupling, which lowers free atoms of Tl, Pb, Bi and Po, the cohesive energy is too high.", "Our list of phases has no other structure of this formula, so none was compared.", "The gap in r²SCAN+rVV10 is typically 20 to 30% too narrow, by our tests."], "values": {"formation_energy_eV_per_atom": -1.736, "energy_above_hull_meV_per_atom": 8, "cohesive_energy_eV_per_atom": 4.92, "band_gap_eV": 2.24, "gap_is_direct": false, "least_direct_gap_eV": 2.78, "density_g_per_cm3": 5.86, "volume_Å3_per_atom": 28.84, "magnetic_order": "none", "formation_energy_with_spin_orbit_eV_per_atom": -1.698, "band_gap_with_spin_orbit_eV": 2.19, "least_direct_gap_with_spin_orbit_eV": 2.75, "dimensions_of_bonding": 3, "is_polar": false, "nearest_neighbours_Å": {"La–S": 2.9, "Tl–S": 3.26}, "neighbours": {"Tl": "6 S at 3.26 Å [TlS₆ octahedron, angles 81 to 99°]", "La": "6 S at 2.90 Å [LaS₆ octahedron, angles 85 to 95°]", "S": "3 La at 2.90 Å and 3 Tl at 3.26 Å"}, "lowest_mixture_of_other_formulas": [{"formula": "TlLa5S8", "space_group": "I-4", "share_of_atoms": 0.7, "formation_energy_eV_per_atom": -2.313, "structure_is_from": "the Materials Project"}, {"formula": "Tl2S", "space_group": "P3", "share_of_atoms": 0.3, "formation_energy_eV_per_atom": -0.418, "structure_is_from": "the Materials Project"}], "energy_above_that_mixture_meV_per_atom": 8}, "structure": {"cell": {"a": 4.255, "c": 22.075}, "sites": [["Tl", "3a", 0, 0, 0], ["La", "3b", 0, 0, 0.5], ["S", "6c", 0, 0, 0.2361]], "relaxed_in": "r²SCAN+rVV10", "before_relaxation": {"source": "a calculated one, made by putting other elements into a structure from the Materials Project or the Crystallography Open Database and relaxing it with the learned potential PET-OMat", "space_group": "R-3m", "cell": {"a": 4.284, "c": 22.353}, "sites": [["Tl", "3a", 0, 0, 0], ["La", "3b", 0, 0, 0.5], ["S", "6c", 0, 0, 0.2349]]}}, "notes_on_the_results": {"notes": ["Through its 6 S, Tl shares edges with 6 Tl and 6 La, and corners with 6 La. Through its 6 S, La shares edges with 6 Tl and 6 La, and corners with 6 Tl.", "The formation energy is relative to hcp Tl, double hcp La and orthorhombic S₈.", "The relaxed crystal is itself among the listed phases, one built by analogy with a form of TlNdS₂.", "No moments survive from a start with parallel spins.", "The band gap is indirect, from the zone-boundary point k = (0, 0, 1.5) to a point near k = (0, 0.4, 1). The least direct gap lies at the zone-boundary point k = (0.5, 0, 0.5). Here k is in the reciprocal axes of the conventional cell."]}, "run_times": {"relaxation_and_ground_state": ["The learned potential PET-MAD, first guess at the structure, which DFT may not use (4 atoms): 9 s on 4 vCPUs (Intel Xeon).", "Our DFT code, r²SCAN+rVV10 single point, 2 runs (4 atoms): 3 s (50 k-points) and 4 s (81 k-points, spin-polarised) on 4 vCPUs.", "Our DFT code, r²SCAN+rVV10 relaxation, 2 runs (4 atoms): 8 s (81 k-points, 5 steps) and 14 s (392 k-points, 2 steps) on 4 vCPUs.", "Our DFT code, r²SCAN+rVV10 single point with band energies, 2 runs (4 atoms, 81 k-points): 9 s (bands at 38 k-points) and 11 s (bands at 68 k-points) on 4 vCPUs (AMD EPYC 7R43).", "Our DFT code, r²SCAN+rVV10+SOC single point with band energies (4 atoms, 50 k-points, bands at 10 k-points): 5 s on 16 vCPUs (Intel Xeon).", "Together these used 5.2 vCPU-minutes."]}}